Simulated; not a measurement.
{"formula": "Ca3CuGa3Sn2", "space_group": "P-62m", "property": "Mössbauer parameters", "of": {"nucleus": "119Sn"}, "method": {"name": "r²SCAN", "program": "dft", "known_error": "In our tests its isomer shifts missed 27 measured ones by 0.12 mm/s on average, and its splittings were typically a quarter off, and too large for tin(II)."}, "notes": ["The parameters are for atoms at rest. Velocities are for the γ ray of 23.87 keV. The splitting has the sign of eQVzz, for the excited level's tabulated quadrupole moment Q of −132 mb (Stone, IAEA, INDC(NDS)-0833, 2021).", "The isomer shift is against CaSnO₃ or SnO₂, from the density at the nucleus by a straight line that is fitted to the measured shifts of 27 sites. How well it ranks similar crystals hasn't been tested.", "Spin–orbit coupling is left out, which can move the gradients at and beside Sn. In our tests it moved some heavy elements' by next to nothing, and Bi's in Bi₂Se₃ by over half."], "values": {"sites": {"Sn": {"isomer_shift_mm_per_s": 2.05, "quadrupole_splitting_mm_per_s": 2.15, "Vzz_1e21_V_per_m2": -25.9, "asymmetry": 0, "Vzz_axis": "along c"}}}, "structure": {"cell": {"a": 7.276, "c": 4.44}, "sites": [["Ca", "3f", 0.4007, 0, 0], ["Cu", "1a", 0, 0, 0], ["Ga", "3g", 0.7766, 0, 0.5], ["Sn", "2d", "1/3", "2/3", 0.5]], "relaxed_in": "r²SCAN", "starting_structure": "a guess, made by putting other elements into a known structure and scaling its cell"}, "ground_state": {"method": "r²SCAN", "program": "dft", "energy_above_hull_meV_per_atom": 94, "magnetic_order": "none"}, "notes_on_the_results": {"notes": ["By Löwdin's projections, Sn's valence shell holds 1.34 s and 3.03 p electrons, of which the p orbital along the axis of Vzz holds 1.25 electrons, and the two across it 0.89 each on average. These counts move charge from anions to cations, so they compare only between sites with like neighbours, and to about 0.03 electron. In our tests such counts followed large changes of a gradient, but not always those of about 10%. In a few test crystals an s electron was worth about +3.6 mm/s of shift, and a p electron −0.4."]}, "run_times": {"this_property": ["r²SCAN single point with electric field gradients (9 atoms, 2,299 k-points): 25 s on 16 vCPUs (AMD EPYC).", "r²SCAN single point with electric field gradients (9 atoms, 1,134 k-points): 50 s on 4 vCPUs (Intel Xeon).", "r²SCAN single point (9 atoms, 539 k-points): 32 s on 4 vCPUs (AMD EPYC).", "Together these used 12 vCPU-minutes."]}}